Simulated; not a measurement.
{"formula": "MgCd2S3", "space_group": "Cmc2_1", "property": "band gap under pressure", "method": {"name": "r²SCAN, from cells of slightly less and more volume with the shape and atoms relaxed, at 0 K", "program": "dft", "known_error": "In our tests of r²SCAN on nine mostly stiff crystals without moments, the gap's dE/d ln V was on average 1.0 eV from the measured one and its dE/dP 7 meV per GPa, though a soft crystal's error per GPa can be many times that."}, "notes": ["The remaining notes are on the crystal's structure and ground state.", "The gap in r²SCAN is typically 20 to 30% too narrow, by our tests."], "values": {"gap_slope_with_pressure_meV_per_GPa": 55.2, "gap_slope_with_log_volume_eV": -3.32, "least_direct_gap_slope_with_log_volume_eV": -3.32, "hydrostatic_bulk_modulus_GPa": 60.1}, "structure": {"cell": {"a": 12.341, "b": 7.125, "c": 6.669}, "sites": [["Mg", "4a", 0, 0.1645, 0], ["Cd", "8b", 0.1652, 0.3313, 0.4989], ["S", "4a", 0, 0.1559, 0.3675], ["S", "8b", 0.1617, 0.3289, 0.8817]], "relaxed_in": "r²SCAN", "starting_structure": "a calculated one from the Alexandria database"}, "ground_state": {"method": "r²SCAN", "program": "dft", "energy_above_hull_meV_per_atom": 8, "band_gap_eV": 2.41, "magnetic_order": "none"}, "notes_on_the_results": {"notes": ["With 2% less and more volume (steps of 0.02 in ln V), and the shape and atoms relaxed, the pressure changes by +1.25 and −1.15 GPa, which is a bulk modulus of 60.1 GPa. Each 1% of volume changes a by 0.35%, b by 0.33% and c by 0.32%.", "The r²SCAN gap changes by +67 meV when squeezed and by −66 meV when stretched, so dE/d ln V is −3.32 eV and dE/dP is 55.2 meV per GPa.", "The gap stays direct, so the least direct gap has nearly the same slope."]}, "run_times": {"this_property": ["r²SCAN relaxation in a fixed cell, 6 runs (12 atoms, 128 k-points): from 9 s (1 step) to 17 s (3 steps) on 16 vCPUs (AMD EPYC), summing to 84 s.", "r²SCAN single point with band energies, 3 runs (12 atoms, 36 k-points, bands at 39 k-points): 21 s each on 4 vCPUs (AMD EPYC), summing to 63 s.", "Together these used 27 vCPU-minutes."]}}